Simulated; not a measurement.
{"step": "SiCl2* → SiCl* + Cl*", "face": "Mo₅Si₃(110)", "about": "Part of a network of reactions for the thermal atomic layer deposition of Mo5Si3 on itself. The slab was cut from the crystal at rev-vdW-DF2's lattice (a = 9.661, c = 4.905 Å), and is 6.8 Å thick, with its lowest 39% of atoms held and Si outermost. In rev-vdW-DF2 it had the lowest surface energy of 18 endings of 3 low-index faces that aren't polar, each in its smallest cell, at chemical potentials midway between those of the film's equilibria with its two neighbouring solids. In rev-vdW-DF2's tests of this slab with Cl, CO and an adatom, a finer k-mesh than the energies' moved an energy of adsorption by up to 0.01 eV (0.7%), a wider cell (where the site was the same) by 0.010 eV (0.5%), and more held layers by 0.11 eV (5.8%), where the percentages are of those energies' mean size.", "method": "Plane-wave PAW DFT in our DFT code. rev-vdW-DF2 made the structures and vibrations, from starts that learned potentials proposed, and r²SCAN+rVV10, optB88-vdW and RPBE are single points on those structures. optB88-vdW is close kin to rev-vdW-DF2, so their agreement shows little, and RPBE has no dispersion, so it binds large fragments too weakly. A star marks what is adsorbed. Each fragment is alone in its cell on a clean face, where a film that grows is crowded and rough. Energies are electronic, with no zero-point energy unless they say so. The slab is Mo30Si24, with its lowest 21 atoms held, in a cell of 1.01 nm² by 22.5 Å, with a dipole correction. Its k-mesh is 2×2 shifted for structures and 3×3 for energies, which are extrapolated from a Gaussian smearing of 0.2 eV. Each energy had a search for lower electronic states. rev-vdW-DF2's also tested for a magnet, and the other methods have spin only where it found one. Wavenumbers are with the slab held still, so by the reduced mass the stretch of a bond to one of its atoms is too low, by up to about half where that atom is much the lighter. Reactants and products are each at their lowest found, and apart, from runs that aren't among those timed here. Free molecules and solids were relaxed in rev-vdW-DF2 too, in cells and meshes of their own, and each method has one cutoff for them and the slab. Atoms count as bonded within 1.22 times the sum of their covalent radii plus 0.1 Å, and hollows of different stacking aren't told apart.", "search": "The learned potential PET-MAD began 18 scans and 40 guesses with the bonds half made, and refined the lowest, which it also tried at 24 other places. Another learned potential climbed from 32 copies of the lowest tops. DFT tried 2 of the lowest paths, and a lower one may exist. Moves between sites and conformers are taken to be faster than the step. One calculator jumped between all these structures, which is the likely cause of any warning on its trajectory's energy.", "known_errors": ["Against 15 barriers of small molecules on Ru, Rh, Ir and NiAl, derived from measurements (three are those of functionals that match molecular beams, one of them RPBE), the mean absolute error was 0.41 eV (46% of the mean size) in rev-vdW-DF2, 0.50 (55%) in r²SCAN+rVV10, 0.35 (39%) in optB88-vdW and 0.16 (18%) in RPBE. On average rev-vdW-DF2 put the 7 from the gas 0.56 eV (77%) too low, the 5 splittings on the surface 0.29 eV (31%) too low and the 3 recombinations 0.28 eV (22%) too high. In rev-vdW-DF2, 29 differences between them of over 0.2 eV (0.87 on average) were 58% off, and 86% had the right sign. So rev-vdW-DF2 missed our pass mark (0.2 eV and 25%, with differences under 50% off and 85% right in sign). RPBE met it. Trends between faces are barely tested. No measured case had a halogen, a precursor or a large ligand, or was on Mo or a silicide.", "A random 162 steps were searched again on PET-MAD alone, about three times as hard and from another seed. In rev-vdW-DF2 its top was over 0.1 eV lower (about 14% of a typical barrier) in 24, and that much higher in 11. Only 10 of the lower ones were converged saddles that lead to the products, and those were at most 0.5 eV lower.", "As a test of the program alone, VASP made r²SCAN+rVV10 single points on the same structures for 1099 steps of smaller fragments without spin. Its barriers differed from our DFT code's by a mean 0.004 eV (0.6% of their mean size), and by at most 0.03."], "outcome": "The top is a saddle that was converged on DFT's forces, with a negative curvature along its mode. DFT relaxations from its two sides gave the structures before and after it. Those could stop at 0.05 eV/Å, so either may be a shelf and no true minimum.", "top_above_the_reactants_eV": {"rev-vdW-DF2": 0.77, "r²SCAN+rVV10": 0.87, "optB88-vdW": 0.8, "RPBE": 0.88, "range": "0.11 eV, 13% of their mean size (0.10 eV without RPBE)"}, "top_above_the_free_molecule_eV": {"rev-vdW-DF2": -1.79, "r²SCAN+rVV10": -2.01, "optB88-vdW": -1.75, "RPBE": -0.94, "range": "1.07 eV, 66% of their mean size (0.26 eV without RPBE)", "signs": "agree"}, "reaction_energy_eV": {"rev-vdW-DF2": -0.33, "r²SCAN+rVV10": -0.36, "optB88-vdW": -0.3, "RPBE": -0.22, "range": "0.14 eV, 46% of their mean size (0.06 eV without RPBE)", "signs": "agree"}, "rates": {"about": "By transition-state theory, at kT/h over the highest in free energy of the top and the two sides, with no tunnelling, diffusion or count of equivalent paths. Where two fragments meet, a constant is per site, and is to be multiplied by both coverages. The adsorbate's atoms vibrate harmonically on a rigid slab, with imaginary modes and those under 50 cm⁻¹ raised to that, which understates the entropy of what is loosely bound.", "°C": [200, 300, 400], "forward": {"rev-vdW-DF2_zero_point_change_to_the_top_eV": -0.01, "rev-vdW-DF2_prefactor_over_the_top_at_300_°C_per_s": "3.0e+12", "log10_rate_constant_per_s": {"rev-vdW-DF2": [4.4, 5.8, 6.8], "r²SCAN+rVV10": [3.3, 4.9, 6.1], "optB88-vdW": [4.1, 5.6, 6.6], "RPBE": [3.2, 4.8, 6.0], "range": [1.2, 1.0, 0.8], "range_without_RPBE": [1.1, 0.9, 0.7]}}, "backward": {"rev-vdW-DF2_zero_point_change_to_the_top_eV": -0.01, "rev-vdW-DF2_prefactor_over_the_top_at_300_°C_per_s": "5.0e+12", "log10_rate_constant_per_s": {"rev-vdW-DF2": [1.0, 3.1, 4.5], "r²SCAN+rVV10": [-0.3, 1.9, 3.6], "optB88-vdW": [1.1, 3.2, 4.6], "RPBE": [1.1, 3.1, 4.6], "range": [1.4, 1.3, 1.0], "range_without_RPBE": [1.4, 1.3, 1.0]}}, "from_the_gas": {"about": "Of an ideal gas that is trapped at every collision, and then either leaves or takes this step, on 15 sites a nm².", "collisions_per_site_and_s_at_10_Pa": [8100.0, 7400.0, 6800.0], "log10_chance_per_collision": {"rev-vdW-DF2": [0.0, 0.0, 0.0], "r²SCAN+rVV10": [0.0, 0.0, 0.0], "optB88-vdW": [0.0, 0.0, 0.0], "RPBE": [0.0, 0.0, 0.0], "range": [0.0, 0.0, 0.0], "range_without_RPBE": [0.0, 0.0, 0.0]}}}, "in_rev-vdW-DF2": {"apart": {"SiCl2*": "Si to 2 Mo", "Cl*": "Cl to 2 Mo", "SiCl*": "Si to 2 Mo and 1 Si"}, "along_the_path": {"before": {"eV_against_the_top_on_the_structures_mesh": -0.73, "parting_Si2–Cl3_Å": 2.1, "bonded": "Si to 2 Mo"}, "top": {"eV_against_the_top_on_the_structures_mesh": 0.0, "parting_Si2–Cl3_Å": 3.04, "bonded": "Si to 2 Mo; Cl to 1 Si"}, "after": {"eV_against_the_top_on_the_structures_mesh": -1.08, "parting_Si2–Cl3_Å": 5.54, "bonded": "Si to 2 Mo and 1 Si; Cl to 2 Mo"}}, "at_the_top": {"bonds_to_the_slab_Å": {"Si2–Mo(s)": [2.4, 2.4], "Cl3–Si(s)": [2.25]}, "own_bonds_Å": {"Cl1–Si2": 2.06}, "bader_charge_e": -0.67, "bader_charges_e": {"Cl1": -0.72, "Si2": 0.75, "Cl3": -0.7}, "work_function_eV": {"clean": 4.92, "with_it": 5.08}, "d_band_centre_of_the_bonded_atoms_when_clean_eV": -0.32, "largest_move_of_a_slab_atom_Å": 0.16, "wavenumbers_cm-1": "89i 29 64 92 120 216 226 272 586", "structure_Å": "Cl1 0.00 0.00 3.00; Si2 0.41 -0.39 1.02; Cl3 2.63 -2.43 1.40; Mo(s) 1.53 0.55 -0.89; Mo(s) -0.43 -1.56 -0.89; Si(s) 2.36 -2.19 -0.82"}}, "notes": ["No barrier was sought between the gas and its adsorbed state."], "run_times": ["a search for a fragment's poses with the learned potential PET-MAD (57 atoms): 324 s on 16 vCPUs (Intel Xeon).", "a search for a step's saddles with the learned potential PET-MAD (57 atoms): 506 s on 16 vCPUs (Intel Xeon).", "rev-vdW-DF2 search for a saddle and its ends in our DFT code, with the learned potential PET-MAD choosing the steps (57 atoms): 422 s on 16 vCPUs (AMD EPYC).", "rev-vdW-DF2 relaxation of a slab in our DFT code (54 atoms): 20 s on 16 vCPUs (AMD EPYC).", "rev-vdW-DF2 single point on a slab in our DFT code, with a search for lower electronic states, 3 runs (54 to 57 atoms): 14 to 197 s each on 16 vCPUs (AMD EPYC, Intel Xeon).", "r²SCAN+rVV10 single point on a slab in our DFT code, with a search for lower electronic states, 2 runs (54 to 57 atoms): 105 to 112 s each on 16 vCPUs (AMD EPYC, Intel Xeon).", "optB88-vdW single point on a slab in our DFT code, with a search for lower electronic states, 2 runs (54 to 57 atoms): 19 to 31 s each on 16 vCPUs (AMD EPYC).", "RPBE single point on a slab in our DFT code, with a search for lower electronic states, 2 runs (54 to 57 atoms): 16 to 44 s each on 16 vCPUs (AMD EPYC, Intel Xeon).", "searches for saddles and their ends with a learned potential, and not DFT (57 atoms): 17 s on one shared H100.", "rev-vdW-DF2 force constants of an adsorbate by finite differences in our DFT code (57 atoms): 195 s on 16 vCPUs (AMD EPYC)."]}